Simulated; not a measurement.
{"formula": "CaBi2SnO6", "space_group": "R3", "property": "Seebeck coefficient against doping and temperature", "of": {"carriers": "electrons"}, "method": {"name": "Boltzmann equation at a constant relaxation time, on r²SCAN's bands with spin–orbit coupling", "program": "The DFT code and BoltzTraP2 26.3.1", "known_error": "In our only tests with gaps over 1 eV in r²SCAN, on three oxides and TiCoSb, whose gaps reach 2.2 eV, it fell short of all 14 measured coefficients, typically by a third."}, "notes": ["BoltzTraP2 interpolated the bands from 192 k-points that symmetry leaves distinct, and misses further points near the edges by about 1 meV.", "Each mass is that of one parabolic band with as many electrons and the same conductivity or Seebeck coefficient.", "The values without an axis are for grains of all orientations side by side.", "While one sign of carrier conducts, the coefficient depends on how the relaxation time changes with energy, and not on its length. The second set of values has scattering in proportion to the density of states, which in doped crystals missed measurements by more, nearly always falling short, and sometimes had the wrong sign.", "The highest power factor is sought among the dopings of 10¹⁷ to 10²¹ per cm³ that give the coefficient the carriers' own sign, and leave the Fermi level within 0.5 eV of the gap.", "Doping only moves the Fermi level in the static crystal's bands, which is crude at 10²¹ per cm³. Phonon drag and polarons are left out, and whether the crystal can be so doped or so heated isn't calculated.", "The remaining notes are on the crystal's structure and ground state.", "With spin–orbit coupling a gap in r²SCAN is usually too narrow, so it needn't be nearer the real one than the gap without."], "values": {"net_doping_per_cm3": [1e+18, 1e+19, 1e+20, 1e+21], "seebeck_coefficient_microvolt_per_K": {"300 K": [-608, -410, -218, -66], "600 K": [-692, -494, -297, -115], "900 K": [-736, -538, -340, -149]}, "seebeck_coefficient_with_scattering_by_density_of_states_microvolt_per_K": {"300 K": [-551, -354, -165, -22], "600 K": [-637, -438, -243, -67], "900 K": [-688, -490, -293, -108]}, "seebeck_coefficient_by_axis_microvolt_per_K": {"a": {"300 K": [-610, -412, -220, -72], "600 K": [-697, -499, -303, -123], "900 K": [-742, -544, -347, -156]}, "c": {"300 K": [-605, -407, -215, -52], "600 K": [-679, -481, -284, -95], "900 K": [-719, -521, -323, -129]}}, "conductivity_over_relaxation_time_1e18_per_ohm_m_s": {"300 K": [0.021, 0.21, 2.0, 15], "600 K": [0.016, 0.16, 1.5, 12], "900 K": [0.012, 0.12, 1.2, 9.7]}, "conductivity_over_relaxation_time_by_axis_1e18_per_ohm_m_s": {"a": {"300 K": [0.021, 0.21, 2.1, 15], "600 K": [0.016, 0.16, 1.6, 13], "900 K": [0.013, 0.13, 1.3, 11]}, "c": {"300 K": [0.02, 0.2, 1.9, 13], "600 K": [0.014, 0.14, 1.4, 9.8], "900 K": [0.01, 0.1, 0.97, 7.5]}}, "fermi_level_above_the_conduction_band_bottom_eV": {"300 K": [-0.12, -0.06, 0.01, 0.12], "600 K": [-0.3, -0.18, -0.06, 0.09], "900 K": [-0.51, -0.33, -0.15, 0.06]}, "conductivity_mass_in_electron_masses": {"300 K": [1.3, 1.3, 1.4, 1.9], "600 K": [1.8, 1.8, 1.9, 2.4], "900 K": [2.4, 2.4, 2.4, 2.9]}, "seebeck_mass_in_electron_masses": {"300 K": [2.4, 2.4, 2.4, 2.3], "600 K": [2.3, 2.3, 2.3, 2.1], "900 K": [2.2, 2.2, 2.2, 2.0]}, "highest_power_factor_over_relaxation_time_1e10_W_per_m_K2_s": {"300 K": 11, "600 K": 19, "900 K": 23}, "doping_at_that_power_factor_per_cm3": {"300 K": 2e+20, "600 K": 4e+20, "900 K": 6e+20}, "seebeck_coefficient_at_that_power_factor_microvolt_per_K": {"300 K": -157, "600 K": -175, "900 K": -186}, "gap_of_these_bands_eV": 3.0}, "structure": {"cell": {"a": 5.89, "c": 14.804}, "sites": [["Ca", "3a", 0, 0, 0], ["Bi", "3a", 0, 0, 0.2175], ["Bi", "3a", 0, 0, 0.717], ["Sn", "3a", 0, 0, 0.5082], ["O", "9b", 0.0111, 0.4187, 0.7793], ["O", "9b", 0.033, 0.7551, 0.6069]], "relaxed_in": "r²SCAN", "starting_structure": "a calculated one from the Alexandria database"}, "ground_state": {"method": "r²SCAN", "program": "dft", "energy_above_hull_meV_per_atom": 39, "magnetic_order": "none"}, "notes_on_the_results": {"notes": ["The bands have a gap of 3.00 eV, against a gap of 3.50 eV without spin–orbit coupling.", "Within 0.3 eV of their bottom, the conduction bands have minima at a point near k = (0.14, 0.38, 1.01) (6 valleys, in one spin–orbit branch). Here k is in the reciprocal axes of the conventional cell. Valleys with a barrier of under 15 meV between them count as one. Where the coupling parts the spins, a valley that is named for a point may lie beside it.", "The remaining notes are on the crystal's structure and ground state.", "Without spin–orbit coupling, a wide gap in r²SCAN of an oxide of Bi is typically within about 10% of the measured edge of absorption."]}, "run_times": {"this_property": ["r²SCAN+SOC single point with band energies, 3 runs (10 atoms, 4×4×4 k-mesh): from 9 s (bands at 7 k-points) to 32 s (bands at 169 k-points) on 16 vCPUs, summing to 63 s.", "BoltzTraP2, band interpolation and Boltzmann transport (10 atoms, 12 bands, 192 irreducible k-points): 13 s on 4 vCPUs (AMD EPYC).", "BoltzTraP2, band interpolation and search for valleys (10 atoms, 12 bands, 192 irreducible k-points): 4 s on 4 vCPUs (AMD EPYC).", "Together these used 18 vCPU-minutes."]}}